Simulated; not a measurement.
{"formula": "CaLa2YSb4", "space_group": "P2/m", "property": "plasma frequency and Fermi velocity", "method": {"name": "r²SCAN+rVV10", "program": "The DFT code and BoltzTraP2 26.3.1", "known_error": "In our tests on 28 metals, its plasma frequencies missed the measured ones by 13% in the median and were mostly too high, most of all in the magnets Fe and FeSn, at 1.7 and 2.6 times the measured."}, "notes": ["BoltzTraP2 interpolated the bands from 234 irreducible k-points. The sums over the Fermi surface are at 300 K, without spin–orbit coupling. The plasma frequency is Drude's, unscreened. All electrons are taken to have one mean free path λ, which isn't calculated. Correlations that make electrons heavier are left out."], "structure": {"cell": {"a": 7.755, "b": 4.545, "c": 7.906, "beta": 109.7}, "sites": [["Ca", "1a", 0, 0, 0], ["La", "1e", 0.5, 0.5, 0], ["La", "1g", 0.5, 0, 0.5], ["Y", "1f", 0, 0.5, 0.5], ["Sb", "2m", 0.2388, 0, 0.7421], ["Sb", "2n", 0.2419, 0.5, 0.2522]], "relaxed_in": "r²SCAN+rVV10", "starting_structure": "a calculated one from the Alexandria database"}, "values": {"plasma_frequency_eV": 2.54, "rms_fermi_velocity_1e5_m_per_s": 4.08, "resistivity_times_mean_free_path_1e-16_ohm_m2": 33.7, "lowest_plasma_frequency_eV": 2.4, "highest_plasma_frequency_eV": 2.65, "resistivity_times_mean_free_path_along_best_axis_1e-16_ohm_m2": 30.9, "resistivity_times_mean_free_path_along_worst_axis_1e-16_ohm_m2": 37.3}, "ground_state": {"method": "r²SCAN+rVV10", "program": "dft", "energy_above_hull_meV_per_atom": 66, "magnetic_order": "none"}, "notes_on_the_results": {"notes": ["The plasma frequency is 2.65 eV at 8° from the normal to the bc plane, 2.56 along b and 2.40 at 8° from c, with a root mean square of 2.54. On their own k-mesh, these sums have 0.49 states per eV and atom at the Fermi level.", "The resistivity times λ is 30.9 × 10⁻¹⁶ Ω m² at 4° from the normal to the bc plane, 33.5 along b and 37.3 at 4° from c, with a harmonic mean of 33.7."]}, "run_times": {"this_property": ["r²SCAN+rVV10 single point with band energies, 3 runs (8 atoms, 168 k-points): from 10 s (bands at 234 k-points) to 19 s (bands at 320 k-points) on 16 vCPUs, summing to 47 s.", "BoltzTraP2, band interpolation and Boltzmann transport, 2 runs (8 atoms, 5 bands): 2 s (88 irreducible k-points) and 3 s (234 irreducible k-points) on 4 vCPUs (AMD EPYC).", "Together these used 13 vCPU-minutes."]}}